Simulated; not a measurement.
{"formula": "ZrRuPtIn", "space_group": "I-4m2", "property": "relaxed structure and formation energy", "method": {"name": "r²SCAN", "program": "our DFT code", "known_error": "On alloys and other crystals with few anions or none in our tests, it missed measured formation enthalpies by 0.05 eV per atom and volumes by 1.5% on average. Its competing phases and elements may have used any of our builds. Put on one zero, their energies agreed within 0.13 meV per atom in nine of ten, but about one magnetic run in fifty ended in another state."}, "notes": ["A learned potential took the relaxation's first steps, and DFT finished it. No distortion of lower symmetry was looked for, except any that an order of spins or orbitals brings, so the crystal may be unstable against one.", "The values with spin–orbit coupling rest on a further run, with no atom moved. All the others leave it out. In our tests on six compounds, our DFT code and VASP differed by 0.01 eV per atom on average in the coupling's effect on the formation energy.", "The hull is built from a list of measured and predicted phases of these elements, in the same method. Most of those were relaxed by a learned potential and then loosely by DFT, which in a few left the potential's cell as it was.", "In our tests the cohesive energies of 22 transition metals missed by 0.4 eV per atom on average, and a compound carries its elements' errors in proportion.", "The states at the Fermi level are averaged over about 0.1 eV.", "Our list of phases has no other structure of this formula, so none was compared."], "structure": {"cell": {"a": 4.356, "c": 7.27}, "sites": [["Zr", "2a", 0, 0, 0], ["Ru", "2c", 0, 0.5, 0.25], ["Pt", "2d", 0, 0.5, 0.75], ["In", "2b", 0, 0, 0.5]], "relaxed_in": "r²SCAN", "before_relaxation": {"source": "a calculated one from the Alexandria database", "space_group": "I-4m2", "cell": {"a": 4.377, "c": 7.358}, "sites": [["Zr", "2a", 0, 0, 0], ["Ru", "2c", 0, 0.5, 0.25], ["Pt", "2d", 0, 0.5, 0.75], ["In", "2b", 0, 0, 0.5]]}}, "values": {"formation_energy_eV_per_atom": -0.707, "energy_above_hull_meV_per_atom": 29, "cohesive_energy_eV_per_atom": 5.72, "band_gap_eV": 0.0, "states_at_fermi_level_per_eV_per_atom": 0.25, "unenhanced_sommerfeld_coefficient_mJ_per_K2_per_mol_of_atoms": 0.6, "density_g_per_cm3": 12.09, "volume_Å3_per_atom": 17.25, "magnetic_order": "none", "formation_energy_with_spin_orbit_eV_per_atom": -0.696, "band_gap_with_spin_orbit_eV": 0.0, "states_at_fermi_level_with_spin_orbit_per_eV_per_atom": 0.26, "dimensions_of_bonding": 3, "is_polar": false, "nearest_neighbours_Å": {"Ru–In": 2.84, "Zr–Pt": 2.84, "Zr–Ru": 2.84}, "neighbours": {"Zr": "4 Ru at 2.84 Å, 4 Pt at 2.84 Å and 4 In at 3.08 Å [cuboctahedron]", "Ru": "4 Zr at 2.84 Å, 4 In at 2.84 Å and 4 Pt at 3.08 Å [cuboctahedron]", "Pt": "4 Zr at 2.84 Å, 4 In at 2.84 Å and 4 Ru at 3.08 Å [cuboctahedron]", "In": "4 Ru at 2.84 Å, 4 Pt at 2.84 Å and 4 Zr at 3.08 Å [cuboctahedron]"}, "lowest_mixture_of_other_formulas": [{"formula": "Zr3Ru4In", "space_group": "R-3m", "share_of_atoms": 0.5, "formation_energy_eV_per_atom": -0.633, "structure_is_from": "Alexandria"}, {"formula": "PtIn2", "space_group": "Fm-3m", "share_of_atoms": 0.271, "formation_energy_eV_per_atom": -0.608, "structure_is_from": "the Materials Project"}, {"formula": "ZrPt3", "space_group": "P6_3/mmc", "share_of_atoms": 0.194, "formation_energy_eV_per_atom": -1.119, "structure_is_from": "the Materials Project"}, {"formula": "Zr2Pt2In", "space_group": "P4_2/mnm", "share_of_atoms": 0.035, "formation_energy_eV_per_atom": -1.063, "structure_is_from": "our own calculations"}], "energy_above_that_mixture_meV_per_atom": 29}, "notes_on_the_results": {"notes": ["The formation energy is relative to ω-Zr (lower in r²SCAN than its usual form), hcp Ru, fcc Pt and tetragonal In.", "No lower state came from starting with parallel or opposed spins."]}, "run_times": {"relaxation_and_ground_state": ["The learned potential PET-MAD, first guess at the structure, which DFT may not use (4 atoms): 11 s on 4 vCPUs (AMD EPYC).", "Our DFT code, r²SCAN single point, 9 runs: from 7 s (4 atoms, 8×8×8 k-mesh, light settings) to 39 s (8 atoms, 256 k-points, spin-polarised, light settings) on 4 vCPUs (AMD EPYC), summing to 2.3 min.", "Our DFT code, r²SCAN relaxation (4 atoms, 600 k-points, 5 steps): 12 s on 4 vCPUs (AMD EPYC).", "Our DFT code, r²SCAN relaxation (4 atoms, 15×15×15 k-mesh, 5 steps): 14 s on 16 vCPUs (AMD EPYC).", "Our DFT code, r²SCAN single point with band energies (4 atoms, 9×9×9 k-mesh, bands at 307 k-points): 18 s on 4 vCPUs (AMD EPYC).", "Our DFT code, r²SCAN single point with density of states (4 atoms, 2,025 k-points): 20 s on 4 vCPUs (AMD EPYC).", "Our DFT code, r²SCAN+SOC single point with density of states (4 atoms, 2,025 k-points): 25 s on 16 vCPUs (AMD EPYC).", "Together these used 24 vCPU-minutes."]}}